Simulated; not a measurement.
{"formula": "La4YIn5", "space_group": "P4/mmm", "property": "Bader charges", "method": {"name": "r²SCAN, with Bader's analysis of the density", "program": "our DFT code", "known_error": "In our tests on over 100 crystals, our DFT code's and VASP's mean charges of an element differed by 0.01 e in the median, and by about 0.3 e at most, in perchlorates, where our DFT code's match a calculation with all the electrons."}, "notes": ["Sites are numbered by element in the order of the structure's list, and are given only where an element's atoms differ by 0.05 e or more.", "A Bader charge is not an oxidation state: in a salt it's usually smaller, and in an alloy it also counts how the atoms share the space.", "Our own script averages the atoms' charges, and gives any maximum of the density on a bond between two like atoms of a non-metal or metalloid to those atoms.", "Electrons between the atoms, as in an electride, count as an atom's unless the density has a maximum there."], "structure": {"cell": {"a": 3.876, "c": 20}, "sites": [["La", "2g", 0, 0, 0.192], ["La", "2g", 0, 0, 0.3973], ["Y", "1a", 0, 0, 0], ["In", "1d", 0.5, 0.5, 0.5], ["In", "2h", 0.5, 0.5, 0.0875], ["In", "2h", 0.5, 0.5, 0.2943]], "relaxed_in": "r²SCAN", "starting_structure": "a calculated one from the Alexandria database"}, "values": {"mean_charges_e": {"La": 1.18, "Y": 1.45, "In": -1.23}, "charges_of_unlike_sites_e": {"In1": -1.19, "In2": -1.29, "In3": -1.19}, "mean_basin_volumes_Å3": {"La": 26.4, "Y": 18.6, "In": 35.3}}, "ground_state": {"method": "r²SCAN", "program": "our DFT code", "energy_above_hull_meV_per_atom": 19, "magnetic_order": "none"}, "run_times": {"this_property": ["Our DFT code, r²SCAN single point with Bader charges (10 atoms, 324 k-points): 37 s on 4 vCPUs (AMD EPYC)."]}}